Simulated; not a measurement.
{"formula": "RbAgPuS3", "space_group": "Cmcm", "property": "refractive index and optical absorption", "method": {"name": "r²SCAN+rVV10 by independent particles, moved to HSE06's gap, without excitons, local fields, phonons or spin–orbit coupling", "program": "dft", "known_error": "We have no test on magnets, and in our tests on 54 other crystals with direct gaps over 1.2 eV, it missed the refractive index measured below the gap by 3% on average."}, "notes": ["Spin–orbit coupling, which is left out, splits a partly filled f shell, and may change the gap and this spectrum markedly.", "The onsets share the error of HSE06's gap. We have no test on such magnets, and in our tests on four magnetic dioxides of actinides HSE06 missed the measured gap by 0.3 eV on average.", "The remaining notes are on the crystal's structure and ground state.", "A partly filled 5f shell has several states in r²SCAN, and a calculation can end in one that is up to 0.1 eV per atom above the lowest, with another gap and another ranking of the magnetic orders.", "r²SCAN puts the filled 5f levels of plutonium too high and the empty ones too low, so the real gap may be much wider than r²SCAN's.", "r²SCAN+rVV10 can choose the wrong magnetic order, or give one to a crystal that really has none."], "caution": "Some of these results are doubtful; see the notes after them.", "values": {"refractive_index_at_long_wavelengths": 2.58, "electronic_permittivity": 6.71, "refractive_index_at_589_nm": 3.41, "refractive_index_at_589_nm_by_polarisation": {"along a": 3.51, "along b": 2.4, "along c": 4.33}, "birefringence_at_long_wavelengths": 0.57, "birefringence_at_589_nm": 1.936, "abbe_number": null, "onset_of_direct_absorption_at_1_per_μm_eV": 1.67, "onset_above_band_gap_eV": 0.25, "onset_of_direct_absorption_at_10_per_μm_eV": 1.86, "direct_absorption_at_589_nm_per_μm": 19, "efficiency_of_an_ideal_solar_cell_0.5_μm_thick_by_direct_absorption_percent": 24.3}, "structure": {"cell": {"a": 4.107, "b": 14.251, "c": 10.45}, "sites": [["Rb", "4c", 0, 0.2591, 0.25], ["Ag", "4c", 0, 0.5467, 0.25], ["Pu", "4a", 0, 0, 0], ["S", "4c", 0, 0.9414, 0.25], ["S", "8f", 0, 0.3775, 0.5381]], "relaxed_in": "r²SCAN+rVV10", "starting_structure": "a calculated one from the Open Quantum Materials Database"}, "ground_state": {"method": "r²SCAN+rVV10", "program": "dft", "energy_above_hull_meV_per_atom": 0, "magnetic_order": "antiferromagnetic", "kind_of_order_is_decided_in_this_method": false}, "notes_on_the_results": {"notes": ["Every transition is moved up by 0.95 eV, which makes the least direct gap 1.55 eV, as in HSE06. The band gap in HSE06 is 1.42 eV, and without phonons nothing is absorbed between the two.", "The transition across r²SCAN+rVV10's least direct gap is forbidden or nearly so: its Kane energy 2|p|²/m is under 0.01 eV. No transition at that point up to 3.0 eV higher has a mean Kane energy of 1 eV.", "Some polarisation reaches 1 per μm at 1.66 eV, and at 2.05 eV all of them do, a spread of 0.39 eV. By axis, it is first reached at 1.66 eV along a, 2.05 eV along b and 1.69 eV along c.", "Up to 9 eV, the mean ε₂, smoothed by 0.1 eV, has 5 peaks, of which the lowest in energy and the most prominent are 6.9 at 2.2 eV, 4.9 at 4.8 eV, 5.5 at 5.8 eV and 5.8 at 6.7 eV.", "Light of 589 nm lies above the direct gap, so the index there is the real part of a complex one, which we haven't tested and which can change fast with the wavelength. The mean index doesn't rise from 656 nm to 486, where it is 3.10 and 2.19, so it has no Abbe number.", "The mean indices, the absorption, its onsets and the efficiency are from n and k averaged over the three principal polarisations, whose permittivities are the eigenvalues of the complex tensor. The electronic permittivity is the mean of those eigenvalues in the static limit, and so needn't be the mean index squared. At 589 nm the three polarisations have indices of 2.40, 3.51 and 4.33, and coefficients 4πk/λ of 1.4, 18 and 38 per μm. Where the polarisations differ much, a real film or powder can be far from their mean, depending on its grains' size and orientation.", "Sunlight (AM1.5G) offers 31.9 mA/cm² above the band gap of 1.42 eV, of which a film 500 nm thick on a mirror, with no reflection at its front, absorbs 23.6 by direct transitions. With only the radiative loss of a perfect absorber with that gap, a film's efficiency would be 24.3%. That is as uncertain as the absorption near the edge.", "The shift exceeds the gap that it corrects, so the strength of the absorption near the edge is uncertain. Where that absorption is strong, the index is uncertain too, even at long wavelengths. In a magnet one shift for all transitions is crude, and those within an ion's own shell, which colour many such crystals, are missing. With Pu, spin–orbit coupling could lower the edge by anything from almost nothing to about 1.2 eV, and no value from this spectrum is corrected for that. If p, d or f levels of Pu form a band edge, spin–orbit coupling mixes them, which can brighten a weak or forbidden transition, though not one that parity forbids, and can shrink the spread between polarisations. r²SCAN+rVV10 misplaces the f levels of Pu, so the transitions from or to them are unreliable.", "The remaining notes are on the crystal's structure and ground state.", "The ground state's moments on plutonium are the spins alone, without the orbital moments that spin–orbit coupling brings. The real moments on plutonium, and their order, may be quite different, or they may vanish.", "The magnetic order is undecided, since the lowest states are too close to rank with confidence."]}, "run_times": {"this_property": ["HSE06 single point with band energies, 2 runs (24 atoms, 12 k-points, bands at 6 k-points, spin-polarised): 14 to 28 min each on 32 vCPUs (Intel Xeon).", "PBEsol+U single point, with its SCF unconverged (24 atoms, 6 k-points, spin-polarised): 2.2 min on 4 vCPUs (Intel Xeon).", "PBEsol+U single point, 2 runs (24 atoms, 6 k-points, spin-polarised): 50 s to 8.3 min each on 4 vCPUs (Intel Xeon).", "PBEsol+U search for the lowest filling of the orbitals (24 atoms, 6 k-points, spin-polarised, light settings): 5.2 min on 4 vCPUs (Intel Xeon).", "r²SCAN+rVV10 single point with independent-particle optics, 2 runs (24 atoms, 72 k-points, spin-polarised): 1.8 min (1 k-point for the optics, 84 empty bands) and 66 min (159 empty bands, k·p interpolation between the k-points) on 16 vCPUs (Intel Xeon).", "Together these used 42 vCPU-hours."]}}